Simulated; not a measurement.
{"formula": "Sr2Bi2Ti2OF2", "space_group": "I4/mmm", "property": "Raman spectrum", "method": {"name": "harmonic modes at Γ, from force constants by displacements in r²SCAN", "program": "The DFT code, with our own scripts for the modes and their symmetries", "known_error": "In our tests on 8 metals, half of 23 measured Raman lines were met within 2.1%, but three were 13 to 15% off."}, "notes": ["The lines' areas aren't calculated.", "The magnetic order has less symmetry than the atoms, and the modes are averaged over its domains, so any splitting that it causes is left out.", "Scattering by magnons is left out.", "The k-points can move a metal's low modes far: in our tests a denser mesh raised one by half in one metal, and made a large imaginary one real in another.", "The vibrations are calculated without spin–orbit coupling, which can shift them with such heavy atoms.", "The remaining notes are on the crystal's structure and ground state.", "Without a U, r²SCAN can turn an insulating oxide or halide with moments into a metal.", "r²SCAN can give a metal moments that are too large, or that the real one lacks, and can choose the wrong order."], "caution": "Some of these results are doubtful; see the notes after them.", "values": {"lines_allowed_by_symmetry": 6, "strongest_line_cm-1": null, "strongest_line_percent_of_area": null, "strongest_line_efficiency_1e-9_per_cm_per_sr": null, "total_efficiency_1e-9_per_cm_per_sr": null, "lines": [{"frequency_cm-1": 76, "symmetry": "Eg", "kinetic_energy_and_motion": "Bi 89%"}, {"frequency_cm-1": 111, "symmetry": "A1g", "kinetic_energy_and_motion": "Bi 95%"}, {"frequency_cm-1": 120, "symmetry": "Eg", "kinetic_energy_and_motion": "Sr 87%"}, {"frequency_cm-1": 167, "symmetry": "A1g", "kinetic_energy_and_motion": "Sr 95%"}, {"frequency_cm-1": 222, "symmetry": "B1g", "kinetic_energy_and_motion": "F 100%"}, {"frequency_cm-1": 289, "symmetry": "Eg", "kinetic_energy_and_motion": "F 97%"}], "optical_modes_by_where_symmetry_allows_them": {"Raman": "2A1g + B1g + 3Eg", "infrared": "4A2u + 5Eu", "neither Raman nor infrared": "B2u"}}, "structure": {"cell": {"a": 4.135, "c": 21.483}, "sites": [["Sr", "4e", 0, 0, 0.1856], ["Bi", "4e", 0, 0, 0.4022], ["Ti", "4c", 0, 0.5, 0], ["O", "2a", 0, 0, 0], ["F", "4d", 0, 0.5, 0.25]], "relaxed_in": "r²SCAN", "starting_structure": "a calculated one from the Materials Project"}, "ground_state": {"method": "r²SCAN", "program": "dft", "energy_above_hull_meV_per_atom": 0, "magnetic_order": "antiferromagnetic"}, "notes_on_the_results": {"notes": ["In r²SCAN the crystal has no gap, so any laser would be in resonance.", "A separate calculation of its harmonic spectrum, by frozen waves, found no imaginary mode at its own wavevectors.", "The remaining notes are on the crystal's structure and ground state.", "In its magnetic order, a distortion strains the crystal by up to 0.8% and shifts atoms by up to 0.06 Å, which is averaged out in the structure that is given.", "Spin–orbit coupling takes the ground state's density of states at the Fermi level from 0.06 to 0.01 per eV per atom."]}, "run_times": {"this_property": ["r²SCAN finite-difference Γ-point phonons with their ground state (18 atoms, 240 k-points, spin-polarised): 2.1 h on 16 vCPUs (AMD EPYC)."]}}